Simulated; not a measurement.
{"formula": "Sc4RuCu2In", "space_group": "R-3m", "property": "Mössbauer parameters", "of": {"nucleus": "99Ru"}, "method": {"name": "r²SCAN", "program": "dft", "known_error": "In our tests its isomer shifts missed 11 measured ones by 0.06 mm/s on average, of a range of 1.9."}, "notes": ["The parameters are for atoms at rest. Velocities are for the γ ray of 89.4 keV. The coupling is eQVzz, for the excited level's tabulated quadrupole moment Q of +231 mb (Stone, IAEA, INDC(NDS)-0833, 2021).", "The isomer shift is against Ru metal, from the density at the nucleus by a straight line that is fitted to the measured shifts of 11 sites. Four of those are complex ions, which we calculated in salts of our own choice. We haven't compared this nucleus's calculated couplings with measured ones.", "Spin–orbit coupling is left out, which can move the gradients at and beside In. In our tests it moved some heavy elements' by next to nothing, and Bi's in Bi₂Se₃ by over half."], "structure": {"cell": {"a": 4.68, "c": 22.999}, "sites": [["Sc", "6c", 0, 0, 0.1151], ["Sc", "6c", 0, 0, 0.3679], ["Ru", "3a", 0, 0, 0], ["Cu", "6c", 0, 0, 0.2465], ["In", "3b", 0, 0, 0.5]], "relaxed_in": "r²SCAN", "starting_structure": "a calculated one from the Alexandria database"}, "values": {"sites": {"Ru": {"isomer_shift_mm_per_s": 0.2, "quadrupole_coupling_mm_per_s": 0.35, "Vzz_1e21_V_per_m2": 4.48, "asymmetry": 0, "Vzz_axis": "along c (towards a neighbouring Sc)"}}}, "ground_state": {"method": "r²SCAN", "program": "dft", "energy_above_hull_meV_per_atom": 30, "magnetic_order": "none"}, "notes_on_the_results": {"notes": ["By Löwdin's projections, Ru's d orbitals hold 7.65 electrons, and dxy + dx²−y² − (dxz + dyz)/2 − dz² is +0.06, with z along the axis of Vzz. These counts move charge from anions to cations, so they compare only between sites with like neighbours, and to about 0.03 electron. A positive imbalance makes Vzz more positive, but uneven p orbitals, which aren't counted, often outweigh it."]}, "run_times": {"this_property": ["r²SCAN single point with electric field gradients (8 atoms, 2,916 k-points): 15 s on 16 vCPUs (AMD EPYC).", "r²SCAN single point with electric field gradients (8 atoms, 1,372 k-points): 28 s on 4 vCPUs (AMD EPYC).", "r²SCAN single point (8 atoms, 784 k-points): 24 s on 4 vCPUs (AMD EPYC).", "Together these used 7.5 vCPU-minutes."]}}